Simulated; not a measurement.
{"title": "HCl turning PH₂ into PH₃, on bare InP(110) (after 2 HCl)", "sort": "an anion's removal by an acid", "process": "chemical etching, by neutral molecules or atoms in a vacuum, with no ions, light or solvent", "equation": "*In + *PH₂ + HCl(g) → *In–Cl + PH₃(g)", "notation": "A star marks an atom that is bound to the rest of the solid, a dot a dangling bond, and (g) one molecule or atom in the gas. A cation is written with every halogen that touches it, shared ones included, and without its other anions, so that isn't its valence.", "surface": "bare InP(110). The surface had already been through *In + *P + HCl(g) → *In–Cl + *P–H. Then came *In + *PH + HCl(g) → *In–Cl + *PH–H. Each earlier step gave the lowest such product that a search found, whatever its barrier.", "molecules": ["HCl, hydrogen chloride"], "series": [{"series": "A molecule parts over two of the surface's atoms (the etchant: HCl; the proton's relay: none; the earlier steps: 2 × HCl on one anion; the atoms to which its halves are drawn: a cation and PH₂)", "what_changes": "the surface and its site", "here": "bare InP(110); In and PH₂"}, {"series": "A molecule parts over two of the surface's atoms (the etchant: HX; the proton's relay: none; the surface: bare InP(110); the earlier steps: 2 × HX on one P; the atoms to which its halves are drawn: In and PH₂)", "what_changes": "the halogen X", "here": "Cl"}], "method": {"slab": "The slab was cut from the bulk crystal, with 5 atomic layers and a bare, relaxed back. The lowest 2 are held. For this record DFT relaxed all but the 24 held atoms of the slab's 64 (In₃₀P₃₀H₂Cl₂), in a periodic cell of 12.49 by 11.77 Å at 90° (1.47 nm²) that is 25 Å high.", "dft": "Plane-wave PAW DFT, with a cutoff of 510 eV (around which the plane waves fade out), a 2×2 mesh of k-points shifted from Γ by 0.5 and 0.5 of a step, Gaussian smearing of 0.01 eV and a dipole correction. Each gas is one molecule in a box, at the same cutoff. Structures were converged on r²SCAN+rVV10's own forces, to 0.03 eV/Å unless a doubt says otherwise, by our optimiser, in which a learned potential only chooses the next point. Each energy is then a single point with a search for lower electronic states, magnetic ones included. The values in HSE06-D3(BJ), rev-vdW-DF2, RPBE and ωB97M-V are such single points on r²SCAN+rVV10's structures, and not those methods' own minima or saddles. RPBE has no dispersion term, so can put a state that dispersion binds, as it does a large adsorbed molecule, far too high.", "search": "Paths were searched with the potential PET-MAD (PET-MAD-S 1.6, learned from r²SCAN without spin), with D3(BJ) added. From 2 choices of reacting atoms it relaxed 98 poses with the bonds half made, tried to climb from 4 of them to saddles, and drove the bonds from 10 other starts, and found 5 paths, repeats included. 4 of the lowest paths were then tried in DFT. The record gives one that runs downhill from the gas if there is one, and otherwise the lowest, preferring those without side reactions. Each saddle has a negative curvature in DFT, and was followed down on both sides. A lower path, or another reaction altogether, may exist. Any barrier between the gas and the path's start wasn't searched for in DFT. Beside those counts, a second search from 22 new starts, with another learned potential, offered DFT one further path. The lowest product was also sought by a second search, from new starts.", "zero_point_terms": "They are harmonic, from the vibrations of 13 atoms at and around the reacting bonds, with all the others held.", "warnings": "The optimiser's points go through the program's interface for dynamics, which can warn of a trajectory's energy whenever the search jumps to an unrelated structure. A real change of electronic state at a given structure shows against its single point, and is then listed as a doubt."}, "known_errors": ["This sort of step hasn't been checked against measurements. Where 17 saddles from the same search were set against experiments, mostly for small molecules on silicon and metals, r²SCAN+rVV10's energy from the gas was off by 0.38 eV on average (70% of their mean size), and too low in 16.", "In a random 44 steps with a whole barrier, a harder search from another seed moved that by a mean 0.04 eV (3%), and lowered no highest saddle by over 0.05 eV, but in two it found only a barrier 0.3 or 0.5 eV (5 or 48%) higher. Of eight with a partial or stray path, it lowered one by 1.05 eV (75% of those barriers' mean). Of 11 with no barrier, it gave a saddle in one. ", "Energies are electronic ones, extrapolated to no smearing, with no zero-point, thermal or entropy terms and no spin–orbit coupling. They hold for this slab and coverage, and the slab's size wasn't varied for this case.", "A surface that earlier steps prepared may not be in its lowest form. "], "doubts": ["Some of these results are doubtful; see the notes after them."], "reacting_bonds": {"mechanism_searched": "The molecule's Cl goes to In. Its H goes to PH₂, which leaves as PH₃.", "site_and_mechanism": "over two bonded atoms", "bonds_to_form": ["In49–Cl65", "P55–H66"], "bonds_to_break": ["Cl65–H66"], "bonds_free_to_break_or_stay": ["P55–In49", "P55–In51"]}, "outcome": "One saddle was found on the path. Once what leaves is taken away, Cl61 moves by 2.8 Å and bonds to In53. No path with both motions was calculated, and one may rise higher.", "values": [{"quantity": "barrier", "definition": "The energy of the saddle less that of the adsorbed complex. The path itself starts 0.49 eV above the latter, and no barrier between those two was calculated.", "eV": {"r²SCAN+rVV10": 0.67, "HSE06-D3(BJ)": 0.71, "rev-vdW-DF2": 0.63, "RPBE": 0.56, "ωB97M-V": 0.65}, "agreement": "The slab's 4 methods with dispersion span 0.08 eV, or 12% of r²SCAN+rVV10's value.", "zero_point_term_to_add_eV": {"r²SCAN+rVV10": -0.03}}, {"quantity": "saddle's energy from the gas", "definition": "The energy of the saddle less that of the reactants apart. It's negative where the saddle lies below the gas's level.", "eV": {"r²SCAN+rVV10": -0.09, "HSE06-D3(BJ)": -0.03, "rev-vdW-DF2": -0.01, "RPBE": 0.47, "ωB97M-V": 0.15}, "agreement": "The slab's 4 methods with dispersion disagree on the sign, and span 0.24 eV. RPBE, without dispersion, has the opposite sign to r²SCAN+rVV10.", "zero_point_term_to_add_eV": {"r²SCAN+rVV10": 0.0}}, {"quantity": "reverse barrier", "definition": "The energy of the saddle less that of the path's end.", "eV": {"r²SCAN+rVV10": 0.31, "HSE06-D3(BJ)": 0.35, "rev-vdW-DF2": 0.27, "RPBE": 0.22, "ωB97M-V": 0.45}, "agreement": "The slab's 4 methods with dispersion span 0.18 eV, or 58% of r²SCAN+rVV10's value.", "zero_point_term_to_add_eV": {"r²SCAN+rVV10": -0.09}}, {"quantity": "adsorption energy", "definition": "The energy of the adsorbed complex less that of the reactants apart. It's negative where the gas binds, before it reacts. Only places near the reacting sites were searched.", "eV": {"HSE06-D3(BJ)": -0.74, "rev-vdW-DF2": -0.64, "RPBE": -0.09, "ωB97M-V": -0.5}, "zero_point_term_to_add_eV": {"r²SCAN+rVV10": 0.02}}, {"quantity": "reaction energy", "definition": "The energy of the products apart less that of the reactants apart. It's negative where the step releases energy. The surface after was relaxed from this path's end, and may not be in its lowest form.", "eV": {"r²SCAN+rVV10": -0.26, "HSE06-D3(BJ)": -0.12, "rev-vdW-DF2": -0.22, "RPBE": -0.18, "ωB97M-V": -0.24}, "agreement": "The slab's 4 methods with dispersion agree on the sign, and span 0.14 eV, or 54% of r²SCAN+rVV10's value. RPBE, without dispersion, has the same sign as r²SCAN+rVV10.", "zero_point_term_to_add_eV": {"r²SCAN+rVV10": 0.02}}, {"quantity": "reaction energy to the lowest product found", "definition": "The same equation's energy, to the lowest product of a separate search over sites and conformers, which a learned potential proposed and DFT relaxed. No path to that product was calculated. This case's series take this value. Its route or site: over two bonded atoms. In it In49 is bonded to Cl61, P59, P43 and Cl63; In51 is bonded to Cl65, P57, P45 and Cl63; Cl65 is bonded to In51.", "eV": {"r²SCAN+rVV10": -0.57, "HSE06-D3(BJ)": -0.47, "rev-vdW-DF2": -0.52, "RPBE": -0.58, "ωB97M-V": -0.58}, "agreement": "The slab's 4 methods with dispersion agree on the sign, and span 0.11 eV, or 19% of r²SCAN+rVV10's value. RPBE, without dispersion, has the same sign as r²SCAN+rVV10."}, {"quantity": "reaction energy before anything leaves", "definition": "The energy of the path's end less that of the reactants apart.", "eV": {"r²SCAN+rVV10": -0.39, "HSE06-D3(BJ)": -0.37, "rev-vdW-DF2": -0.28, "RPBE": 0.24, "ωB97M-V": -0.3}, "agreement": "The slab's 4 methods with dispersion agree on the sign, and span 0.11 eV, or 28% of r²SCAN+rVV10's value. RPBE, without dispersion, has the opposite sign to r²SCAN+rVV10.", "zero_point_term_to_add_eV": {"r²SCAN+rVV10": 0.09}}, {"quantity": "desorption energy of what leaves", "definition": "The energy of the products apart less that of the path's end. It includes the surface's relaxation afterwards, and no barrier to it was searched for. In r²SCAN+rVV10 its surface after the step lies 0.31 eV above the lowest product found, so a better way to the gas may need up to that much less.", "eV": {"r²SCAN+rVV10": 0.13, "HSE06-D3(BJ)": 0.25, "rev-vdW-DF2": 0.06, "RPBE": -0.43, "ωB97M-V": 0.06}, "agreement": "The slab's 4 methods with dispersion agree on the sign, and span 0.19 eV, or 146% of r²SCAN+rVV10's value. RPBE, without dispersion, has the opposite sign to r²SCAN+rVV10.", "zero_point_term_to_add_eV": {"r²SCAN+rVV10": -0.07}}], "rate_constants": {"about": "log₁₀ of rates in s⁻¹ over one saddle at one site, by harmonic transition-state theory. Each takes its method's energies, and r²SCAN+rVV10's quantum vibrations of the atoms that the zero-point terms cover, with those under 50 cm⁻¹ raised to that. The spread is that of the methods with dispersion. It isn't the whole error, since tunnelling, other paths, anharmonic motion and the other atoms' entropy are left out. None is given where a barrier is too low for the theory, or from a molecule that the method binds by under 3kT. They haven't been checked against measurements, and aren't rates of growth or etching.", "tables": [{"of": "From the gas over the saddle. It's for a free site and an ideal gas at 1 Torr, and holds while adsorbed molecules mostly desorb again. None is given where they would mostly fill the site.", "rates": [{"celsius": 25, "log10_per_second": {"r²SCAN+rVV10": null, "HSE06-D3(BJ)": null, "rev-vdW-DF2": 2.4, "RPBE": -5.7, "ωB97M-V": -0.3}}, {"celsius": 250, "log10_per_second": {"r²SCAN+rVV10": 2.9, "HSE06-D3(BJ)": 2.3, "rev-vdW-DF2": 2.2, "RPBE": -2.4, "ωB97M-V": 0.6}, "spread_in_decades": 2.3}, {"celsius": 600, "log10_per_second": {"r²SCAN+rVV10": 2.7, "HSE06-D3(BJ)": 2.3, "rev-vdW-DF2": 2.2, "RPBE": -0.6, "ωB97M-V": 1.3}, "spread_in_decades": 1.4}]}, {"of": "From the adsorbed complex over the saddle. The molecule can desorb instead, so this doesn't rank gases by how readily they react.", "rates": [{"celsius": 25, "log10_per_second": {"r²SCAN+rVV10": 1.8, "HSE06-D3(BJ)": 1.1, "rev-vdW-DF2": 2.6, "RPBE": null, "ωB97M-V": 2.1}, "spread_in_decades": 1.5}, {"celsius": 250, "log10_per_second": {"r²SCAN+rVV10": 6.7, "HSE06-D3(BJ)": 6.3, "rev-vdW-DF2": 7.1, "RPBE": null, "ωB97M-V": 6.9}, "spread_in_decades": 0.8}, {"celsius": 600, "log10_per_second": {"r²SCAN+rVV10": 9.3, "HSE06-D3(BJ)": 9.0, "rev-vdW-DF2": 9.5, "RPBE": null, "ωB97M-V": 9.4}, "spread_in_decades": 0.5}]}, {"of": "Backwards from the path's end over the saddle. The molecule can desorb instead, so this doesn't rank gases by how readily they react.", "rates": [{"celsius": 25, "log10_per_second": {"r²SCAN+rVV10": null, "HSE06-D3(BJ)": 7.8, "rev-vdW-DF2": null, "RPBE": null, "ωB97M-V": null}}, {"celsius": 250, "log10_per_second": {"r²SCAN+rVV10": null, "HSE06-D3(BJ)": 9.7, "rev-vdW-DF2": null, "RPBE": null, "ωB97M-V": null}}]}]}, "notes": ["The search met a form of the surface 0.14 eV below the one that it began from, and energies count from the lower. A state that doesn't share that form may be too high by about as much."], "states": {"about": "All of these are r²SCAN+rVV10's, unless a key names another method. An atom's number is its place in the cell, and a bonded neighbour is any atom within about 1.3 times the sum of the covalent radii, which at a saddle can be a mere contact. Energies count from the surface before the step, with any arriving gas far away. An imaginary wavenumber is from DFT's curvature along a direction that the optimiser's model gave, so its size is a lower limit. Stiff vibrations are the harmonic ones above 1300 cm⁻¹, of the atoms around the reacting bonds alone. A slab's gap and edges are those of the whole thin slab at its k-points, surface states and underside included, so they aren't the material's own. Those points omit Γ, so they can overstate even the slab's gap, and serve only to compare states. Where a molecule has no bound empty level, its LUMO is a state of its box. The dipole is the whole cell's, and is positive where its positive end is on top.", "in_order": [{"state": "the surface before the step", "is": "a minimum", "lengths_Å": {"P55–In49": 5.01, "P55–In51": 2.5}, "stiff_vibrations_per_cm": [2340, 2372], "bonded_neighbours_Å": {"In49": "Cl61 2.36, Cl63 2.79, P59 2.49, P43 2.52", "In51": "P55 2.50, P57 2.52, P45 2.55, Cl63 2.90", "P55": "H62 1.42, H64 1.43, In51 2.50"}, "bader_charges_e": {"In49": 1.17, "In51": 0.96, "P55": 0.78}, "gap_eV": {"r²SCAN+rVV10": 1.94, "HSE06-D3(BJ)": 2.33}, "band_edges_from_the_vacuum_eV": {"r²SCAN+rVV10": {"highest_filled": -6.14, "lowest_empty": -4.21}, "HSE06-D3(BJ)": {"highest_filled": -6.38, "lowest_empty": -4.05}}, "dipole_e_Å": -0.4}, {"state": "the arriving gas", "is": "a molecule of HCl", "lengths_Å": {"Cl65–H66": 1.28}, "stiff_vibrations_per_cm": [2972], "bonded_neighbours_Å": {"Cl65": "H66 1.28", "H66": "Cl65 1.28"}, "bader_charges_e": {"Cl65": -0.29, "H66": 0.29}, "homo_lumo_gap_eV": {"r²SCAN+rVV10": 7.77, "HSE06-D3(BJ)": 8.29}}, {"state": "the adsorbed complex", "is": "a minimum off the path, the lowest that was found with the gas whole, which may lie at another site", "lengths_Å": {"Cl65–H66": 1.53, "Cl65–In53": 2.59, "H66–Cl61": 1.58}, "stiff_vibrations_per_cm": [2424, 2445], "bonded_neighbours_Å": {"In53": "P59 2.56, P57 2.56, P47 2.58, Cl65 2.59", "Cl61": "H66 1.58, In49 2.60", "Cl65": "H66 1.53, In53 2.59", "H66": "Cl65 1.53, Cl61 1.58"}, "bader_charges_e": {"In53": 1.02, "Cl61": -0.56, "Cl65": -0.53, "H66": 0.42, "sum over the atoms from the gas": -0.11}, "gap_eV": {"r²SCAN+rVV10": 1.92, "HSE06-D3(BJ)": 2.32}, "dipole_e_Å": -0.03, "other_bonds_since_the_reactants": "In53–Cl65 and Cl61–H66 formed, and In49–Cl63 parted"}, {"state": "the path's start", "is": "a minimum", "energy_eV": -0.27, "lengths_Å": {"In49–Cl65": 4.23, "P55–H66": 2.54, "Cl65–H66": 1.3, "P55–In49": 4.81, "P55–In51": 2.51}}, {"state": "the saddle", "is": "a saddle", "energy_eV": -0.09, "lengths_Å": {"In49–Cl65": 2.84, "P55–H66": 1.8, "Cl65–H66": 1.5, "P55–In49": 4.21, "P55–In51": 2.54}, "angles_deg": {"H66–Cl65–In49": 90, "P55–In49–Cl65": 51, "Cl65–H66–P55": 170, "In49–P55–H66": 45, "In51–P55–H66": 111}, "imaginary_wavenumber_per_cm": 246, "stiff_vibrations_per_cm": [2427, 2449], "bonded_neighbours_Å": {"In49": "Cl61 2.39, Cl65 2.84, Cl63 2.92, P59 2.50, P43 2.62", "In51": "P57 2.50, P45 2.52, P55 2.54, Cl63 2.75", "P55": "H62 1.41, H64 1.41, H66 1.80, In51 2.54", "Cl65": "H66 1.50, In49 2.84", "H66": "Cl65 1.50, P55 1.80"}, "bader_charges_e": {"In49": 1.25, "In51": 0.99, "P55": 0.83, "Cl65": -0.52, "H66": 0.3}, "gap_eV": {"r²SCAN+rVV10": 1.93, "HSE06-D3(BJ)": 2.33}, "dipole_e_Å": -0.22}, {"state": "the path's end", "is": "a minimum", "energy_eV": -0.39, "lengths_Å": {"In49–Cl65": 2.46, "P55–H66": 1.42, "Cl65–H66": 2.47, "P55–In49": 4.33, "P55–In51": 2.66}, "stiff_vibrations_per_cm": [2356, 2387, 2477], "bonded_neighbours_Å": {"In49": "Cl61 2.41, Cl65 2.46, P59 2.52, P43 2.73", "In51": "P57 2.46, P45 2.49, P55 2.66, Cl63 2.59", "P55": "H64 1.41, H62 1.41, H66 1.42, In51 2.66", "Cl65": "In49 2.46", "H66": "P55 1.42"}, "bader_charges_e": {"In49": 1.3, "In51": 1.03, "P55": 1.55, "Cl65": -0.66, "H66": -0.41}, "gap_eV": {"r²SCAN+rVV10": 1.9, "HSE06-D3(BJ)": 2.3}, "dipole_e_Å": -0.2}, {"state": "the surface after the step", "is": "a minimum", "lengths_Å": {"In49–Cl65": 2.36}, "bonded_neighbours_Å": {"In49": "Cl65 2.36, Cl61 2.73, P59 2.49, P43 2.60", "In51": "P57 2.43, P45 2.46, Cl63 2.59", "Cl65": "In49 2.36"}, "bader_charges_e": {"In49": 1.23, "In51": 0.99, "Cl65": -0.62}, "gap_eV": {"r²SCAN+rVV10": 1.85, "HSE06-D3(BJ)": 2.26}, "band_edges_from_the_vacuum_eV": {"r²SCAN+rVV10": {"highest_filled": -6.14, "lowest_empty": -4.29}, "HSE06-D3(BJ)": {"highest_filled": -6.39, "lowest_empty": -4.12}}, "dipole_e_Å": -0.45, "other_bonds_since_the_reactants": "In53–Cl61 formed, and In49–Cl63 parted"}, {"state": "the leaving gas", "is": "a molecule of PH₃", "lengths_Å": {"P55–H66": 1.42}, "stiff_vibrations_per_cm": [2397, 2403, 2404], "bonded_neighbours_Å": {"P55": "H66 1.42, H62 1.42, H64 1.42", "H66": "P55 1.42"}, "bader_charges_e": {"P55": 1.52, "H66": -0.51}, "homo_lumo_gap_eV": {"r²SCAN+rVV10": 6.77, "HSE06-D3(BJ)": 6.92}}]}, "structures": {"about": "Positions in Å of the reacting groups and the atoms that hold them, with the vacuum along +z. The minima and saddles are r²SCAN+rVV10's. The slab is periodic in its plane, so two bonded atoms may be printed a cell apart.", "the path's start": "P43 4.16 -1.48 12.45; P45 8.33 -1.46 12.51; In49 3.83 0.02 14.46; In51 8.63 -0.08 14.64; P55 7.88 -0.83 16.91; P57 10.40 1.70 14.80; P59 2.07 1.73 14.82; Cl61 4.48 -1.28 16.32; H62 7.56 -2.16 16.55; Cl63 6.21 1.42 14.22; H64 9.22 -1.12 17.29; Cl65 5.55 2.08 17.73; H66 6.21 0.97 17.58", "the saddle": "P43 4.16 -1.38 12.58; P45 8.32 -1.51 12.48; In49 3.81 0.04 14.76; In51 8.60 -0.04 14.50; P55 7.48 -0.68 16.70; P57 10.38 1.68 14.80; P59 2.00 1.75 14.84; Cl61 4.07 -1.87 16.17; H62 7.29 -2.07 16.69; Cl63 6.31 1.41 14.08; H64 8.55 -0.58 17.62; Cl65 4.88 1.30 17.07; H66 6.05 0.36 17.03", "the path's end": "P43 4.16 -1.30 12.70; P45 8.31 -1.56 12.41; In49 3.81 0.10 15.02; In51 8.64 0.04 14.28; P55 7.71 -1.06 16.51; P57 10.38 1.70 14.80; P59 1.93 1.76 14.85; Cl61 4.01 -1.97 16.22; H62 7.14 -2.35 16.39; Cl63 6.47 1.45 14.07; H64 8.68 -1.24 17.51; Cl65 4.88 1.34 16.87; H66 6.70 -0.30 17.15"}, "notes_on_the_results": {"doubts": ["The path's start lies 0.49 eV above the adsorbed complex. No path up to it was converged, so a higher saddle may lie there.", "In the adsorbed complex, from which the barrier counts, the gas is bonded to In53 and not to the reacting site. It binds there by 0.76 eV in r²SCAN+rVV10, so much of that value may be its release, and not the reaction's own barrier."]}, "run_times": ["search for the lowest product with the learned potential PET-MAD and D3(BJ), 3 runs (62 to 66 atoms): 97 to 135 s each on 16 vCPUs (AMD EPYC).", "r²SCAN+rVV10 relaxation, with the learned potential PET-MAD choosing the steps, 15 runs (60 to 66 atoms): 28 to 107 s each on 16 vCPUs (AMD EPYC, Intel Xeon).", "r²SCAN+rVV10 single point, with a search for lower electronic states, 18 runs (60 to 66 atoms): 64 to 224 s each on 16 vCPUs (AMD EPYC, Intel Xeon, Intel Xeon 6975P-C).", "r²SCAN+rVV10 relaxation of a molecule in the DFT code, with the learned potential PET-MAD choosing the steps, 3 runs (2 to 4 atoms): 11 to 25 s each on 8 vCPUs (AMD EPYC).", "r²SCAN+rVV10 single point of a molecule in the DFT code, with a search for lower electronic states, 3 runs (2 to 4 atoms): 14 to 21 s each on 8 vCPUs (AMD EPYC, Intel Xeon).", "relaxations with the learned potential PET-MAD and D3(BJ), 2 runs (62 to 64 atoms): 69 to 115 s each on 8 vCPUs (AMD EPYC).", "search for the step's paths with the learned potential PET-MAD and D3(BJ) (66 atoms): 1,333 s on 16 vCPUs (AMD EPYC).", "starts for a second search with the learned potential PET-MAD and D3(BJ) (66 atoms): 188 s on 8 vCPUs (AMD EPYC).", "searches for saddles and their ends with a learned potential, and not DFT (66 atoms): 107 s on one shared H100.", "single points on a second search's paths with the learned potential PET-MAD and D3(BJ) (66 atoms): 49 s on 4 vCPUs (AMD EPYC).", "r²SCAN+rVV10 search for saddles and their ends in the DFT code, with the learned potential PET-MAD choosing the steps (66 atoms): 530 s on 16 vCPUs (AMD EPYC).", "first guesses at the step's saddles with the learned potential PET-MAD and D3(BJ) (66 atoms): 134 s on 16 vCPUs (Intel Xeon).", "relaxations with a learned potential, and not DFT (62 atoms): 19 s on one shared H100.", "checks of the proposed structures with the learned potential PET-MAD and D3(BJ) (66 atoms): 34 s on 8 vCPUs (AMD EPYC).", "rev-vdW-DF2 single point, with a search for lower electronic states, 2 runs (62 to 64 atoms): 46 to 51 s each on 16 vCPUs (AMD EPYC).", "RPBE single point, with a search for lower electronic states, 2 runs (62 to 64 atoms): 40 to 45 s each on 16 vCPUs (AMD EPYC).", "HSE06-D3(BJ) single point, with a search for lower electronic states (62 atoms): 20 s on one H100.", "ωB97M-V single point, with a search for lower electronic states, 2 runs (62 to 64 atoms): 47 to 50 s each on one H200.", "rev-vdW-DF2 single point of a molecule in the DFT code, with a search for lower electronic states, 2 runs (2 to 4 atoms): 8 to 12 s each on 8 vCPUs (AMD EPYC).", "RPBE single point of a molecule in the DFT code, with a search for lower electronic states, 2 runs (2 to 4 atoms): 5 to 9 s each on 8 vCPUs (AMD EPYC).", "HSE06-D3(BJ) single point of a molecule in the DFT code, with a search for lower electronic states, 2 runs (2 to 4 atoms): 11 to 16 s each on 8 vCPUs (AMD EPYC).", "ωB97M-V single point of a molecule in the DFT code, with a search for lower electronic states, 2 runs (2 to 4 atoms): 29 to 38 s each on 8 vCPUs (AMD EPYC).", "HSE06-D3(BJ) single point, with a search for lower electronic states (64 atoms): 17 s on one H200.", "rev-vdW-DF2 single points on 4 structures in the DFT code, with a search for lower electronic states (66 atoms): 259 s on 16 vCPUs (AMD EPYC).", "RPBE single points on 4 structures in the DFT code, with a search for lower electronic states (66 atoms): 158 s on 16 vCPUs (AMD EPYC).", "HSE06-D3(BJ) single points on 4 structures in the DFT code, with a search for lower electronic states (66 atoms): 78 s on one H100.", "ωB97M-V single points on 4 structures in the DFT code, with a search for lower electronic states (66 atoms): 204 s on one H200.", "r²SCAN+rVV10 force constants by finite differences in the DFT code, 5 runs (62 to 66 atoms): 452 to 774 s each on 16 vCPUs (AMD EPYC).", "r²SCAN+rVV10 force constants by finite differences in the DFT code, 2 runs (2 to 4 atoms): 21 to 43 s each on 8 vCPUs (AMD EPYC)."]}